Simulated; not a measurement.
{"formula": "Ag2B2SeS3", "space_group": "C2", "property": "point defect", "of": {"defect": "Ag vacancy"}, "method": {"name": "r²SCAN supercell at one k-point, searched from several starting structures in PBEsol, corrected for its size, and set against HSE06's band edges", "program": "VASP 6.6.1, with our DFT code for the band edges and the permittivity, and pydefect 0.10.1 for the correction"}, "notes": ["Charges from +1 to −1 were calculated, in a supercell of 48 atoms whose images lie 9.8 Å apart. There, at one mean-value k-point, away from Γ, VASP relaxed six defect structures with PBEsol, and then, with r²SCAN, the best at each charge that the defect held. A relaxation stops, often at its first step in the second functional, once it is predicted to gain under 4 meV more in the first or 8 meV in the second, and that gain is counted. One that runs out of steps may have up to 50 meV left. The size correction (after Kumagai and Oba) uses a static permittivity of 9.3 to 10.5 by axis.", "The remaining notes are on the crystal's structure and ground state.", "r²SCAN puts Cu's and Ag's filled d levels too high, so such a compound's gap is typically 0.6 to 1.1 eV too narrow, and can close."], "caution": "Some of these results are doubtful; see the notes after them.", "structure": {"cell": {"a": 10.075, "b": 5.472, "c": 5.699, "beta": 121.21}, "sites": [["Ag", "4c", 0.1391, 0, 0.8991], ["B", "4c", 0.1289, 0.463, 0.3893], ["Se", "2a", 0, 0.6348, 0], ["S", "2b", 0, 0.296, 0.5], ["S", "4c", 0.2593, 0.2235, 0.3529]], "relaxed_in": "r²SCAN", "starting_structure": "a guess, made by putting other elements into a known structure and scaling its cell"}, "values": {"host_band_gap_eV": 2.75, "stable_charges": [0, -1], "transition_levels": [{"charges": "0/-1", "above_valence_band_eV": 0.18, "below_conduction_band_eV": 2.56, "kind": "shallow acceptor"}], "formation_energy_with_fermi_level_at_valence_band_top_eV": {"0": 0.64, "-1": 0.82}, "formation_energy_with_fermi_level_in_mid_gap_eV": -0.55, "growth_for_these_energies": {"favours_the_defect": "most", "chemical_potentials_from_elements_at_0_K_eV": {"Ag": -0.18}, "in_equilibrium_with": ["the phases into which the crystal would decompose, in its place", "solid Ag₂Se from the Materials Project", "solid AgSe₂ (structure by analogy)"]}, "opposite_growth": {"chemical_potentials_from_elements_at_0_K_eV": {"Ag": 0.0}, "in_equilibrium_with": ["the phases into which the crystal would decompose, in its place", "elemental Ag"], "adds_to_formation_energy_eV": 0.18}}, "ground_state": {"method": "r²SCAN", "program": "our DFT code", "energy_above_hull_meV_per_atom": 83, "magnetic_order": "none"}, "notes_on_the_results": {"notes": ["Aligned by the mean electrostatic potential, HSE06's valence-band top lies 0.46 eV below r²SCAN's, and its conduction-band bottom 0.12 eV above r²SCAN's, whose gap is 2.17 eV with the supercell's settings. Unless it is said below, a deep level stays put while those edges move, so its depth changes by that edge's shift.", "The level (0/−1) is shallow: no deeper state of its hole was found by a search that began in PBEsol, and a hydrogen-like model with a calculated band mass of 1.3 free-electron masses binds it by roughly 0.18 eV.", "At a charge of −1, its 3 nearest S (at first 2.53 to 2.63 Å away) move about 0.1 Å inwards, and its nearest Se (at first 2.67 Å away) moves about 0.15 Å inwards.", "These energies put the crystal 83 meV per atom above its competing phases of other formulas, so it is taken as level with them, which narrows the chemical potentials' range or fixes them.", "With the Fermi level less than 1.92 eV below the conduction-band bottom its energy is below zero, so it would form until it had pushed the Fermi level back. No growth is in equilibrium with so unstable a crystal. Its own atoms' chemical potentials are on average 0.08 eV higher than those that are used, and one element's may be many times that, which would shift the formation energies, but not the levels.", "HSE06 often makes so wide a gap too narrow, by a few tenths of an eV or, in the widest, by over 2 eV, so levels may lie further from one edge or both than is given, and one just inside the true gap may be missed. The edges' error also passes into the formation energies of charged states, and of those with a shallow or localised carrier."], "on_the_method": {"known_error": "This sort of defect wasn't checked systematically, but donors' levels deeper than 0.1 eV were 0.4 eV from measured ones on average, and anion vacancies' 0.6 eV; formation energies were 0.5 eV off for Schottky and Frenkel pairs, nearly all in halides, and a like calculation of neutral oxygen vacancies was 0.8 eV off."}}, "run_times": {"this_property": ["Our DFT code, r²SCAN single point (8 atoms, 72 k-points): 8 s on 4 vCPUs (Intel Xeon).", "Our DFT code, HSE06 single point with band energies (8 atoms, 75 k-points, bands at 6 k-points): 50 s on 16 vCPUs (Intel Xeon).", "Our DFT code, r²SCAN single point with band energies (8 atoms, 135 k-points, bands at 4 k-points): 12 s on 4 vCPUs (Intel Xeon).", "Our DFT code, r²SCAN DFPT Γ-point phonons, permittivity and Born charges with their ground state (8 atoms, 120 k-points, further k-points of its own for the field's response): 37 s on 16 vCPUs (AMD EPYC).", "pydefect, finite-size charge corrections, 5 runs: 2 s each on 4 vCPUs, summing to 10 s.", "Its runs, timed or not, include those on the perfect crystal, and any on an element, but not those behind its hull of competing phases."]}}